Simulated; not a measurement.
{"step": "SiCl2* → SiCl* + Cl*", "face": "C49-TiSi₂(021)", "about": "Part of a network of reactions for the thermal atomic layer deposition of TiSi2 on itself. The slab was cut from the crystal at rev-vdW-DF2's lattice (a = 3.537, b = 13.585, c = 3.572 Å), and is 8.6 Å thick, with its lowest 56% of atoms held and Si outermost. In rev-vdW-DF2 it had the lowest surface energy, by only 0.1%, of 34 endings of 9 low-index faces that aren't polar, each in its smallest cell, at chemical potentials midway between those of the film's equilibria with its two neighbouring solids. In rev-vdW-DF2's tests of this slab with Cl, CO and an adatom, a finer k-mesh than the energies' moved an energy of adsorption by up to 0.010 eV (0.7%), a wider cell (where the site was the same) by 0.01 eV (0.8%), and more held layers by 0.04 eV (3.3%), where the percentages are of those energies' mean size. By rev-vdW-DF2's static energies this ending would take up more Si even at the film's Si-poor limit, so a lone fragment here binds to a face that would probably be partly covered. The solid TiSi2 of a cycle's reactions is the usual form, against which this one's static energy is -0.015 eV an atom in rev-vdW-DF2. The film is taken to be this form of the crystal, though it may grow in another, or be amorphous.", "method": "Plane-wave PAW DFT in our DFT code. rev-vdW-DF2 made the structures and vibrations, from starts that learned potentials proposed, and r²SCAN+rVV10, optB88-vdW and RPBE are single points on those structures. optB88-vdW is close kin to rev-vdW-DF2, so their agreement shows little, and RPBE has no dispersion, so it binds large fragments too weakly. A star marks what is adsorbed. Each fragment is alone in its cell on a clean face, where a film that grows is crowded and rough. Energies are electronic, with no zero-point energy unless they say so. The slab is Ti30Si60, with its lowest 50 atoms held, in a cell of 1.36 nm² by 25 Å, with a dipole correction. Its k-mesh is 2×2 shifted for structures and 3×3 for energies, which are extrapolated from a Gaussian smearing of 0.2 eV. Each energy had a search for lower electronic states. rev-vdW-DF2's also tested for a magnet, and the other methods have spin only where it found one. Wavenumbers are with the slab held still, so by the reduced mass the stretch of a bond to one of its atoms is too low, by up to about half where that atom is much the lighter. Reactants and products are each at their lowest found, and apart, from runs that aren't among those timed here. Free molecules and solids were relaxed in rev-vdW-DF2 too, in cells and meshes of their own, and each method has one cutoff for them and the slab. Atoms count as bonded within 1.22 times the sum of their covalent radii plus 0.1 Å, and hollows of different stacking aren't told apart.", "search": "The learned potential PET-MAD began 18 scans and 40 guesses with the bonds half made, and refined the lowest, which it also tried at 24 other places. Another learned potential climbed from 32 copies of the lowest tops. DFT tried 4 of the lowest paths, and a lower one may exist. Moves between sites and conformers are taken to be faster than the step. One calculator jumped between all these structures, which is the likely cause of any warning on its trajectory's energy.", "known_errors": ["Against 15 barriers of small molecules on Ru, Rh, Ir and NiAl, derived from measurements (three are those of functionals that match molecular beams, one of them RPBE), the mean absolute error was 0.41 eV (46% of the mean size) in rev-vdW-DF2, 0.50 (55%) in r²SCAN+rVV10, 0.35 (39%) in optB88-vdW and 0.16 (18%) in RPBE. On average rev-vdW-DF2 put the 7 from the gas 0.56 eV (77%) too low, the 5 splittings on the surface 0.29 eV (31%) too low and the 3 recombinations 0.28 eV (22%) too high. In rev-vdW-DF2, 29 differences between them of over 0.2 eV (0.87 on average) were 58% off, and 86% had the right sign. So rev-vdW-DF2 missed our pass mark (0.2 eV and 25%, with differences under 50% off and 85% right in sign). RPBE met it. Trends between faces are barely tested. No measured case had a halogen, a precursor or a large ligand, or was on Mo or a silicide.", "A random 162 steps were searched again on PET-MAD alone, about three times as hard and from another seed. In rev-vdW-DF2 its top was over 0.1 eV lower (about 14% of a typical barrier) in 24, and that much higher in 11. Only 10 of the lower ones were converged saddles that lead to the products, and those were at most 0.5 eV lower.", "As a test of the program alone, VASP made r²SCAN+rVV10 single points on the same structures for 1099 steps of smaller fragments without spin. Its barriers differed from our DFT code's by a mean 0.004 eV (0.6% of their mean size), and by at most 0.03."], "outcome": "The top is a saddle that was converged on DFT's forces, with a negative curvature along its mode. DFT relaxations from its two sides gave the structures before and after it. Those could stop at 0.05 eV/Å, so either may be a shelf and no true minimum.", "top_above_the_reactants_eV": {"rev-vdW-DF2": 0.4, "r²SCAN+rVV10": 0.6, "optB88-vdW": 0.45, "RPBE": 0.66, "range": "0.26 eV, 49% of their mean size (0.20 eV without RPBE)"}, "top_above_the_free_molecule_eV": {"rev-vdW-DF2": -1.73, "r²SCAN+rVV10": -1.93, "optB88-vdW": -1.63, "RPBE": -0.82, "range": "1.11 eV, 73% of their mean size (0.30 eV without RPBE)", "signs": "agree"}, "reaction_energy_eV": {"rev-vdW-DF2": -0.72, "r²SCAN+rVV10": -0.73, "optB88-vdW": -0.6, "RPBE": -0.56, "range": "0.17 eV, 26% of their mean size (0.13 eV without RPBE)", "signs": "agree"}, "rates": {"about": "By transition-state theory, at kT/h over the highest in free energy of the top and the two sides, with no tunnelling, diffusion or count of equivalent paths. Where two fragments meet, a constant is per site, and is to be multiplied by both coverages. The adsorbate's atoms vibrate harmonically on a rigid slab, with imaginary modes and those under 50 cm⁻¹ raised to that, which understates the entropy of what is loosely bound.", "°C": [200, 300, 400], "forward": {"rev-vdW-DF2_zero_point_change_to_the_top_eV": -0.02, "rev-vdW-DF2_prefactor_over_the_top_at_300_°C_per_s": "2.1e+12", "log10_rate_constant_per_s": {"rev-vdW-DF2": [8.2, 9.0, 9.5], "r²SCAN+rVV10": [6.2, 7.3, 8.0], "optB88-vdW": [7.7, 8.5, 9.1], "RPBE": [5.4, 6.6, 7.5], "range": [2.8, 2.4, 2.0], "range_without_RPBE": [2.0, 1.7, 1.5]}}, "backward": {"rev-vdW-DF2_zero_point_change_to_the_top_eV": -0.01, "rev-vdW-DF2_prefactor_over_the_top_at_300_°C_per_s": "3.6e+12", "log10_rate_constant_per_s": {"rev-vdW-DF2": [0.7, 2.8, 4.3], "r²SCAN+rVV10": [-1.5, 1.0, 2.7], "optB88-vdW": [1.4, 3.3, 4.7], "RPBE": [-0.4, 1.9, 3.5], "range": [2.9, 2.3, 2.0], "range_without_RPBE": [2.9, 2.3, 2.0]}}, "from_the_gas": {"about": "Of an ideal gas that is trapped at every collision, and then either leaves or takes this step, on 15 sites a nm².", "collisions_per_site_and_s_at_10_Pa": [8100.0, 7400.0, 6800.0], "log10_chance_per_collision": {"rev-vdW-DF2": [0.0, 0.0, 0.0], "r²SCAN+rVV10": [0.0, 0.0, 0.0], "optB88-vdW": [0.0, 0.0, 0.0], "RPBE": [0.0, 0.0, 0.0], "range": [0.0, 0.0, 0.0], "range_without_RPBE": [0.0, 0.0, 0.0]}}}, "in_rev-vdW-DF2": {"apart": {"SiCl2*": "Si to 2 Si", "Cl*": "Cl to 1 Si and 1 Ti", "SiCl*": "Si to 4 Si and 2 Ti"}, "along_the_path": {"before": {"eV_against_the_top_on_the_structures_mesh": -0.03, "parting_Si2–Cl3_Å": 2.18, "bonded": "Si to 1 Si and 1 Ti; Cl to 1 Ti"}, "top": {"eV_against_the_top_on_the_structures_mesh": 0.0, "parting_Si2–Cl3_Å": 2.38, "bonded": "Si to 1 Si and 1 Ti; Cl to 1 Si and 1 Ti"}, "after": {"eV_against_the_top_on_the_structures_mesh": -1.07, "parting_Si2–Cl3_Å": 5.32, "bonded": "Si to 4 Si and 2 Ti; Cl to 1 Si and 1 Ti"}}, "at_the_top": {"bonds_to_the_slab_Å": {"Si2–Si(s)": [2.38], "Si2–Ti(s)": [2.49], "Cl3–Si(s)": [2.52], "Cl3–Ti(s)": [2.69]}, "own_bonds_Å": {"Cl1–Si2": 2.07, "Si2–Cl3": 2.38}, "bader_charge_e": -0.5, "bader_charges_e": {"Cl1": -0.72, "Si2": 0.88, "Cl3": -0.66}, "work_function_eV": {"clean": 4.95, "with_it": 4.88}, "d_band_centre_of_the_bonded_atoms_when_clean_eV": 1.01, "largest_move_of_a_slab_atom_Å": 0.39, "wavenumbers_cm-1": "35i 53 84 122 130 181 226 250 533", "structure_Å": "Cl1 0.00 0.00 3.10; Si2 0.37 -0.29 1.08; Cl3 1.95 -2.05 1.34; Ti(s) 0.52 0.89 -1.10; Si(s) -1.34 -1.28 -0.26; Ti(s) 3.11 -1.46 -1.01; Si(s) 1.33 -3.56 -0.58"}}, "notes": ["No barrier was sought between the gas and its adsorbed state."], "run_times": ["a search for a fragment's poses with the learned potential PET-MAD (93 atoms): 429 s on 16 vCPUs (AMD EPYC).", "a search for a step's saddles with the learned potential PET-MAD (93 atoms): 753 s on 16 vCPUs (AMD EPYC).", "rev-vdW-DF2 search for a saddle and its ends in our DFT code, with the learned potential PET-MAD choosing the steps, 2 runs (93 atoms): 390 to 1,500 s each on 16 vCPUs (AMD EPYC, Intel Xeon).", "rev-vdW-DF2 relaxation of a slab in our DFT code (90 atoms): 52 s on 16 vCPUs (Intel Xeon).", "rev-vdW-DF2 single point on a slab in our DFT code, with a search for lower electronic states, 3 runs (90 to 93 atoms): 31 to 825 s each on 16 vCPUs (AMD EPYC, Intel Xeon).", "r²SCAN+rVV10 single point on a slab in our DFT code, with a search for lower electronic states, 2 runs (90 to 93 atoms): 119 to 348 s each on 16 vCPUs (AMD EPYC, Intel Xeon).", "optB88-vdW single point on a slab in our DFT code, with a search for lower electronic states, 2 runs (90 to 93 atoms): 33 to 81 s each on 16 vCPUs (AMD EPYC, Intel Xeon).", "RPBE single point on a slab in our DFT code, with a search for lower electronic states, 2 runs (90 to 93 atoms): 31 to 44 s each on 16 vCPUs (AMD EPYC).", "searches for saddles and their ends with a learned potential, and not DFT (93 atoms): 5 s on one shared H100.", "rev-vdW-DF2 force constants of an adsorbate by finite differences in our DFT code (93 atoms): 347 s on 16 vCPUs (Intel Xeon)."]}